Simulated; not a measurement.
{"formula": "Ba5Ta4O15", "space_group": "P-3m1", "property": "orbital make-up of the electronic states", "method": {"name": "r²SCAN, with Löwdin's projections of the states", "program": "our DFT code", "known_error": "In our tests on 61 crystals, our DFT code and VASP agreed within 0.05 eV on a centre and 1 point on a share nine times in ten, but another choice of orbitals often changes a share by 10 to 60% of itself, and typically moves a centre by 0.1 eV, or by 0.3 for an early metal's d and 0.7 for a metal's p."}, "notes": ["Our DFT code projects the states on free atoms' orbitals, made orthogonal by Löwdin's method, and our own script averages over energy, so counts and shares are approximate.", "A shell's centre is the mean energy of the middle 80% of its filled states, over all its element's atoms, and its marks are the means around their 10% and 90% points. Its count includes its share of the bonds, so a formally empty shell has one too.", "What a shell has below the lowest energy that is counted, as in the 2s bands of N, O and F, is left out, so its count can be short.", "Energies are from the valence-band top, and states are counted down to −12 eV, or −17 for Ba 5p. A shell may have gaps between its marks, so its centre is a mean and needn't be a level. Weight in a distant band can pull a mark far out, and the centre too.", "The shares of the highest filled and the lowest empty state are means over any states that are degenerate with them. Those within 0.3 eV can differ, since a flatter band nearby can outweigh that state.", "The rest of the states lies in shells that aren't named, such as most elements' outer s, or in no orbital, as between the atoms. Most metals' empty p shells aren't projected on, so their neighbours' counts and shares take in part of that weight.", "The empty d shell of Ba is projected on for the shares, and not for the counts.", "The d shell of Ba is wide enough to take in part of the neighbours' states, so its weight in the filled states can be too high.", "These states are calculated without spin–orbit coupling, which would split Ba 5p and Ta 5d.", "The remaining notes are on the crystal's structure and ground state.", "In a wide-gap oxide of Ti, V, Nb, Ta, Mo or W, the gap in r²SCAN is typically 0 to 15% below the measured edge of absorption, by our tests.", "With spin–orbit coupling a gap in r²SCAN is usually too narrow, so it needn't be nearer the real one than the gap without."], "values": {"filled_shells": {"Ba 5p": {"electrons_per_atom": 5.9, "centre_eV": -10.2, "lower_mark_eV": -10.6, "upper_mark_eV": -8.7}, "Ta 5d": {"electrons_per_atom": 2.5, "centre_eV": -3.2, "lower_mark_eV": -5.0, "upper_mark_eV": -1.8}, "O 2p": {"electrons_per_atom": 5.1, "centre_eV": -1.9, "lower_mark_eV": -4.1, "upper_mark_eV": -0.4}}, "shares_within_0.3_eV_of_the_valence_band_top_percent": {"O 2p": 96, "Ba 5d": 2, "the rest": 2}, "shares_within_0.3_eV_of_the_conduction_band_bottom_percent": {"Ta 5d": 75, "O 2p": 16, "Ba 5d": 6, "the rest": 3}, "shares_of_the_highest_filled_state_percent": {"O 2p": 99, "the rest": 1}, "shares_of_the_lowest_empty_state_percent": {"Ta 5d": 77, "O 2p": 12, "Ba 5d": 6, "the rest": 6}}, "structure": {"cell": {"a": 5.8, "c": 11.849}, "sites": [["Ba", "1a", 0, 0, 0], ["Ba", "2d", "1/3", "2/3", 0.2114], ["Ba", "2d", "1/3", "2/3", 0.5679], ["Ta", "2c", 0, 0, 0.3137], ["Ta", "2d", "1/3", "2/3", 0.8962], ["O", "3e", 0.5, 0, 0], ["O", "6i", 0.1633, 0.8367, 0.3859], ["O", "6i", 0.1689, 0.8311, 0.8093]], "relaxed_in": "r²SCAN", "starting_structure": "a measured one from the Crystallography Open Database"}, "ground_state": {"method": "r²SCAN", "program": "our DFT code", "energy_above_hull_meV_per_atom": 0, "magnetic_order": "none"}, "notes_on_the_results": {"notes": ["The highest energy at which Ba 5p holds most of the states is −9.82 eV, and the next band begins 4.75 eV above that."]}, "run_times": {"this_property": ["Our DFT code, r²SCAN single point with density of states, 2 runs (24 atoms, 75 k-points, 605-point k-mesh for the density of states): 14 s each on 16 vCPUs (AMD EPYC).", "Of these, the runs added for the analysis of the shells used 3.7 vCPU-minutes.", "Of these, the runs added for the analysis of the band edges used 3.7 vCPU-minutes."]}}